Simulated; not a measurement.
{"formula": "Na2LiMnF6", "space_group": "P2_1/c", "property": "magnetic ground state among collinear orders", "method": {"name": "r²SCAN+U (U = 1.7 eV on Mn)", "program": "dft", "known_error": "On oxides and halides with a U in our tests, it told rightly whether a magnet has a net moment or is an antiferromagnet in 158 of 184, missed measured ordered moments by 0.3 μB on average, and gave an order to 10 of 11 that really have none. Its competing phases and elements may have used any of our builds. Put on one zero, their energies agreed within 0.13 meV per atom in nine of ten, but about one magnetic run in fifty ended in another state."}, "notes": ["The moments are spins alone, and a site's is that within a sphere whose radius is about 0.4 of its atom's shortest bond.", "A label such as F1 counts that element's sites, in the structure's order.", "In our tests on five chlorides and bromides, the gap in r²SCAN with a U was up to 1.5 eV too narrow. We have tested no fluoride, whose gap may be several eV too narrow."], "caution": "Some of these results are doubtful; see the notes after them.", "structure": {"cell": {"a": 5.387, "b": 5.475, "c": 9.102, "beta": 124.03}, "sites": [["Na", "4e", 0.2196, 0.0551, 0.7407], ["Li", "2a", 0, 0, 0], ["Mn", "2d", 0.5, 0, 0.5], ["F", "4e", 0.1409, 0.213, 0.4486], ["F", "4e", 0.2618, 0.7202, 0.4451], ["F", "4e", 0.365, 0.0361, 0.2628]], "relaxed_in": "r²SCAN+U (U = 1.7 eV on Mn)", "starting_structure": "a calculated one from the Open Quantum Materials Database"}, "values": {"magnetic_order": "ferromagnetic", "kind_of_order_is_decided_in_this_method": false, "net_moment_μB_per_formula_unit": 4.0, "magnetisation_T": 0.42, "site_moments_μB": {"Mn": 3.29, "F1": 0.06}, "list_of_orders": [{"order": "parallel spins", "energy_meV_per_magnetic_atom": 0}, {"order": "spins opposed in none of the Mn–Mn pairs at 5.31 Å, all at 5.39 Å and none at 5.48 Å", "energy_meV_per_magnetic_atom": 0.0}, {"order": "spins opposed in half of the Mn–Mn pairs at 5.31 Å, all at 5.39 Å and none at 5.48 Å", "energy_meV_per_magnetic_atom": 0.1}, {"order": "spins opposed in half of the Mn–Mn pairs at 5.31 Å, none at 5.39 Å and none at 5.48 Å", "energy_meV_per_magnetic_atom": 0.1}, {"order": "spins opposed in all of the Mn–Mn pairs at 5.31 Å, all at 5.39 Å and none at 5.48 Å", "energy_meV_per_magnetic_atom": 0.2}]}, "ground_state": {"method": "r²SCAN+U", "program": "dft", "energy_above_hull_meV_per_atom": 12}, "notes_on_the_results": {"notes": ["By their coarse meshes of k-points, the list's energies can be several meV off.", "The lowest orders that were compared lie within 1 meV per magnetic atom of each other, so in this method the crystal would order only below about 10 K, if at all, unless other pairs of spins couple more strongly.", "The magnetic order is undecided, since the lowest states are too close to rank with confidence. One of them has opposed spins and no net moment, and the values are for another.", "This is the lowest state found from eight collinear starts. The list's distances and energies, per Mn, are from rougher runs with fewer k-points, on the structure relaxed from parallel spins. With the full k-points, and relaxed only where that promised a gain, the best other state lies within 0.1 meV per Mn of it. The gap depends on the order: in r²SCAN+U and on the same k-points, another state, with opposed spins and no net moment, has a gap that is 0.09 eV wider. The list leaves out further states, from +0.3 up.", "The electrons with a U may settle in several states, and this is the lowest that a search found in this cell."]}}